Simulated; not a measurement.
{"formula": "C14H18Cl4MoN2", "space_group": "C2/m", "property": "effective masses", "method": {"name": "r²SCAN+rVV10 without spin–orbit coupling or phonons, as the bare bands' conductivity masses, averaged over each edge's carriers at 300 K", "program": "The DFT code and BoltzTraP2 26.3.1"}, "notes": ["A carrier's mass is the harmonic mean over directions.", "The distance to the next band is the least at one k-point, among the states within 0.1 eV of the edge.", "A density-of-states mass is that of one band with both spins which would hold as many carriers.", "The moments are held in their order, which a real crystal may have lost at 300 K. Another order, even of nearly the same energy, can halve or double a heavy mass.", "Values are capped at 50 mₑ. A heavier mass is only rough, and the interpolation's noise can make it far too light.", "Coordinates of k are in the reciprocal axes of the conventional cell.", "The remaining notes are on the crystal's structure and ground state.", "Without a U, the gap in r²SCAN+rVV10 of a compound with moments on an open d shell can be several times too narrow.", "r²SCAN+rVV10 can choose the wrong magnetic order, or give one to a crystal that really has none."], "caution": "Some of these results are doubtful; see the notes after them.", "values": {"electron_mass_mₑ": 5.7, "electron_masses_by_direction_mₑ": {"along b": 2.2, "along c": 15, "normal to the bc plane": "over 50"}, "electron_density_of_states_mass_mₑ": 4.4, "effective_density_of_conduction_states_at_300_K_per_cm3": 2.3e+20, "conduction_bottom_at": "zone-boundary point k = (1, 0, 0)", "distance_to_the_next_conduction_band_of_its_spin_eV": 2.27, "distance_to_the_conduction_bottom_of_the_other_spin_eV": 0.82, "hole_mass_mₑ": 5.9, "hole_masses_by_direction_mₑ": {"at 20° from [101]": 2.6, "along b": 13, "at 23° from [10−1]": 18}, "hole_density_of_states_mass_mₑ": 5.6, "effective_density_of_valence_states_at_300_K_per_cm3": 3.3e+20, "valence_top_at": "zone-boundary point k = (0, 0, 0.5)", "distance_to_the_next_valence_band_of_its_spin_eV": 0.01, "distance_to_the_valence_top_of_the_other_spin_eV": 1.32}, "structure": {"cell": {"a": 16.191, "b": 7.256, "c": 7.031, "beta": 98.05}, "sites": [["N", "4i", 0.1202, 0, 0.1864], ["H", "4i", 0.0645, 0, 0.4338], ["H", "4i", 0.1884, 0, 0.9595], ["H", "4i", 0.1949, 0, 0.6542], ["H", "4i", 0.3258, 0, 0.1627], ["H", "4i", 0.4145, 0, 0.8509], ["H", "8j", 0.1081, 0.3808, 0.4827], ["H", "8j", 0.1805, 0.3779, 0.1864], ["Mo", "2a", 0, 0, 0], ["C", "4i", 0.1235, 0, 0.3783], ["C", "4i", 0.1931, 0, 0.1144], ["C", "4i", 0.1978, 0, 0.5016], ["C", "4i", 0.2694, 0, 0.2291], ["C", "4i", 0.2737, 0, 0.4295], ["C", "4i", 0.3519, 0, 0.7704], ["C", "4i", 0.3562, 0, 0.5561], ["Cl", "8j", 0.0482, 0.2283, 0.8053]], "relaxed_in": "r²SCAN+rVV10", "starting_structure": "a measured one from the Crystallography Open Database"}, "ground_state": {"method": "r²SCAN+rVV10", "program": "dft", "energy_above_hull_meV_per_atom": 139, "magnetic_order": "ferromagnetic", "kind_of_order_is_decided_in_this_method": false}, "notes_on_the_results": {"notes": ["Electrons, whose edge lies at the zone-boundary point k = (1, 0, 0): 2.19 mₑ along b, 15.4 along c and 470 normal to the bc plane, with a harmonic mean of 5.72. Their density-of-states mass, that of one band with both spins which would hold as many carriers as all their valleys do, is 4.39 mₑ. At the edge's own wavevector, the next band of its spin lies 2.36 eV higher. Among the states within 0.1 eV of the edge, that vertical distance falls to about 2.27 eV. The other spin's edge lies about 0.82 eV higher.", "The gap of these bands, 0.62 eV, is well under HSE06's, 1.74, so their edges may be other states than the real ones, or have other shapes.", "The remaining notes are on the crystal's structure and ground state.", "Its volume ends 7% smaller than in the measured structure from which it began. The calculation leaves out thermal and zero-point expansion.", "The magnetic order is undecided, since the lowest states are too close to rank with confidence. The spins lie 7.0 Å or more apart and hardly couple, so they would be paramagnetic at all but the lowest temperatures.", "The gap depends on the order: in r²SCAN+rVV10 and on the same k-points, another state, with opposed spins and no net moment, has a gap that is 0.06 eV wider."], "on_the_method": {"known_error": "We have no test on magnets or on crystals of molecules or on bands as narrow as its electrons' and holes', whose masses depend strongly on the functional, and whose real carriers often hop as small polarons."}}, "run_times": {"this_property": ["r²SCAN+rVV10 single point with band energies, 6 runs (39 atoms, 98 k-points, spin-polarised): from 13 s (bands at 40 k-points) to 62 s (bands at 214 k-points) on 16 vCPUs (AMD EPYC), summing to 4.1 min.", "BoltzTraP2, band interpolation and Boltzmann transport (39 atoms, 3 bands, 505 irreducible k-points): 5 s on 4 vCPUs (AMD EPYC).", "Together these used 66 vCPU-minutes."]}}